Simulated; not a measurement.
{"material": "amorphous SiO₂/largely crystalline HfO₂ with an oxide layer of 50% Be and 50% V, at 10.9×10¹⁴ cations/cm²", "family": "thinner and thicker dipole layers between amorphous silica and largely crystalline hafnia", "design": {"dopant": "V", "codopant": "Be", "share": 50, "cations": 12}, "added_cations_1e14_per_cm2": {"Be": 5.44, "V": 5.44}, "method": "Learned potentials made this structure. NEP89 quenched the two films, and PET-MAD relaxed them, and then, with every mass set to 25 u, melted the middle of the stack at 5000 K, held it at 3200 K for 4.5 ps, cooled it to 1400 K in 9 ps and then to 100 K, and relaxed it. r²SCAN at 500 eV (PAW, Γ point, dipole correction) then relaxed it for up to 12 steps, towards 0.12 eV/Å. Atoms tagged 0 stayed where the potentials put them, and those tagged 2 moved as one body. The undoped stacks' and crystalline oxides' values were calculated beforehand in the DFT code, with the same PAW files. A threshold shift is the vacuum step of a blank, which is the same stack with a layer of HfO₂, less this stack's. The blank's layer has as many cations as this one. What HSE06 adds to the blank is taken from a blank with eight. No cell was tested for whether bonds still join the silica to the hafnia.", "check_against_measurements": "At this dose the method failed its check. With La, Al and Y, mean shifts from the blank were 0.37 V off, where predicting no shift gives 0.29, though the three came out in the measured order. From the stack with no layer, which wasn't the check's zero, they were 0.20 V off. The measured values were interpolated or scaled from other doses, and the other elements and quantities are unchecked at this one. No measured shift was compared for Be. No measured shift was compared for V.", "limits": "There is no silicon channel, gate metal or fixed charge, and the layer was put at the interface by hand. The potentials have no explicit long-range electrostatics. PET-MAD's energies favour large dipoles more than r²SCAN's do, so it probably exaggerates differences between layers. The slab's free faces can set its gap. The melt's height is fixed by an assumed volume for each oxide, which the added thickness mostly repeats.", "note": "This is one small glass. Its step scatters from glass to glass by 0.6 to 1.2 V, depending on the layer, so only the mean of many is a prediction. A state's shares are as the DFT code divides it among the atoms, and another division would give other shares.", "zero_of_the_shifts": "The blank only adds HfO₂ to HfO₂, which should shift nothing, yet its vacuum step lies 0.41 ± 0.05 V from that of the stack with no layer, for an unknown cause. So the zero of these shifts is unsure by about that much, and those from the blank were mostly more negative than the measured ones. This layer's mean shift is negative from the blank and positive from the stack with no layer, so the calculation doesn't show which way it moves a threshold.", "threshold_shift_of_all_cells_V": {"mean": -0.042, "standard_error": 0.078, "cells": 124, "mean_from_the_stack_with_no_layer": 0.357}, "r2SCAN": {"vacuum_step_hafnia_less_silica_eV": -1.495, "slab_gap_eV": 2.047, "highest_filled_state_shares": {"O": 0.94, "Si": 0.0, "Hf": 0.05, "Be": 0.0, "V": 0.01}, "lowest_empty_state_shares": {"O": 0.26, "Si": 0.0, "Hf": 0.02, "Be": 0.01, "V": 0.7}, "threshold_shift_V": 0.383, "largest_force_left_eV_per_angstrom": 0.107, "dopants": {"Be": {"effective_coordination_number": 3.57, "oxygen_bond_angstrom": 1.615, "share_of_its_oxygens_on_Si": 0.11, "share_of_its_oxygens_on_Hf": 0.78}, "V": {"effective_coordination_number": 3.8, "oxygen_bond_angstrom": 1.713, "share_of_its_oxygens_on_Si": 0.22, "share_of_its_oxygens_on_Hf": 0.57}}, "Si_O_Si_bridges": 43, "oxygens_on_one_Si": 10, "O_O_bonds": 0}, "structure_from_the_learned_potentials": {"cell_angstrom": [10.5, 10.5, 30.0], "elements": "O O O Si O Si Si Si O O O O O O Si O Si Si O O O O O O Si O Si O O Si Si Si O Si O O O Si Si O O O O O O O O Si O O O Si O Si O O O O O O Si O Si O Si O Si O Si O Si O O O O O O O Hf O O O O O O Hf Hf Hf O Hf O Hf O O Hf O O O O O O O O O O Hf O O Hf O O O O Hf O Hf Hf O O O O Hf O Hf O O Hf O O O Hf Hf O O Hf Hf Hf Hf O Hf Hf O O Hf O O O Be Be O Be O Be Be O V O O O O O O O O V O V O O V V V O Be O O O", "tags": "101000111111111001111000110001010101111100111011101011100000001001110000112112112122122211111222121211211222112211112222212112211111212222212221111111111111111111111111111111111", "positions_angstrom": [[5.068, 8.126, 11.652], [4.009, 0.845, 5.857], [1.916, 1.633, 11.615], [4.506, 9.771, 5.972], [3.148, 3.468, 6.324], [2.521, 4.906, 6.921], [3.689, 4.707, 9.812], [9.388, 2.939, 9.281], [7.854, 9.551, 14.439], [10.024, 9.785, 12.526], [0.184, 3.489, 12.134], [0.498, 7.421, 12.886], [2.439, 4.033, 10.608], [2.899, 2.086, 18.787], [5.16, 8.845, 15.72], [4.399, 2.02, 8.217], [7.486, 9.611, 6.163], [5.171, 2.171, 9.628], [3.925, 1.638, 13.361], [4.368, 1.389, 10.779], [8.53, 9.721, 9.777], [7.993, 0.663, 6.022], [10.472, 0.589, 6.406], [8.596, 8.468, 5.749], [7.265, 0.159, 10.309], [6.666, 6.22, 11.16], [9.773, 7.464, 6.305], [3.448, 8.718, 5.261], [9.188, 4.302, 8.434], [3.368, 1.036, 11.97], [3.411, 1.947, 6.919], [7.715, 6.343, 12.399], [0.634, 7.739, 5.415], [1.264, 2.986, 11.025], [2.069, 1.305, 7.578], [5.094, 9.151, 14.108], [1.767, 5.783, 14.334], [9.938, 8.235, 12.014], [1.662, 7.363, 13.975], [8.584, 3.075, 10.651], [2.666, 6.396, 6.213], [0.243, 10.16, 8.802], [10.33, 8.046, 10.453], [5.021, 3.766, 9.909], [3.926, 1.544, 16.198], [9.349, 5.873, 6.232], [5.962, 9.759, 9.921], [4.179, 8.745, 12.833], [3.303, 9.952, 12.203], [8.902, 1.745, 8.3], [6.686, 1.576, 9.646], [9.834, 4.478, 6.946], [4.071, 6.072, 10.556], [9.071, 3.78, 12.034], [0.447, 2.688, 9.653], [1.863, 9.152, 7.101], [10.144, 7.732, 7.882], [6.03, 9.548, 5.39], [9.42, 3.087, 6.14], [0.948, 4.583, 7.094], [9.185, 1.55, 6.7], [3.348, 5.159, 8.278], [5.391, 6.992, 10.536], [7.209, 9.273, 7.726], [2.166, 7.961, 5.986], [8.022, 3.282, 13.13], [9.839, 8.878, 9.158], [8.957, 5.386, 11.987], [1.078, 0.036, 7.462], [4.611, 9.432, 7.57], [5.838, 8.989, 8.524], [5.655, 7.423, 8.913], [3.235, 5.399, 16.652], [9.138, 3.774, 15.544], [1.621, 4.314, 24.687], [0.978, 3.474, 16.753], [4.246, 6.271, 19.369], [4.06, 0.805, 24.737], [7.919, 0.343, 16.179], [5.181, 3.883, 18.119], [1.656, 2.568, 22.73], [8.207, 7.03, 16.297], [1.62, 0.814, 24.683], [6.873, 7.809, 24.688], [3.752, 9.26, 16.41], [5.498, 4.308, 23.214], [0.249, 4.311, 23.211], [8.166, 6.057, 24.311], [3.153, 3.936, 20.574], [4.665, 2.774, 19.553], [4.548, 9.196, 19.104], [2.28, 5.793, 20.575], [2.698, 7.844, 20.561], [4.063, 4.307, 24.738], [5.497, 0.806, 23.215], [9.31, 0.81, 24.739], [8.295, 2.731, 20.282], [1.658, 9.559, 22.729], [5.518, 7.245, 15.945], [9.313, 4.309, 24.737], [1.32, 8.286, 15.292], [2.405, 3.41, 14.846], [9.629, 2.562, 22.921], [0.684, 5.975, 16.597], [2.748, 0.553, 20.716], [8.164, 9.557, 24.313], [9.634, 9.562, 22.924], [4.381, 2.557, 22.924], [6.175, 10.13, 19.78], [6.802, 5.103, 16.308], [6.908, 6.06, 22.728], [9.632, 6.06, 22.918], [9.206, 4.812, 17.935], [9.344, 1.164, 19.389], [5.482, 7.758, 21.056], [9.589, 4.388, 19.945], [8.163, 2.559, 24.314], [4.382, 9.556, 22.921], [6.909, 9.554, 22.73], [6.872, 4.311, 24.684], [1.622, 7.808, 24.681], [3.617, 0.248, 17.781], [1.659, 6.056, 22.725], [5.091, 5.732, 17.486], [9.702, 7.413, 18.282], [4.383, 6.057, 22.921], [0.247, 0.813, 23.214], [1.768, 9.677, 18.249], [0.227, 0.913, 21.026], [5.971, 4.103, 20.933], [1.556, 9.545, 20.494], [1.742, 2.359, 20.495], [9.314, 7.807, 24.734], [5.913, 1.294, 20.95], [0.25, 7.808, 23.209], [5.501, 7.806, 23.214], [2.914, 6.056, 24.31], [2.912, 2.558, 24.313], [4.062, 7.806, 24.738], [6.504, 6.101, 20.493], [2.914, 9.556, 24.312], [6.906, 2.557, 22.731], [6.87, 0.808, 24.684], [7.082, 3.708, 14.808], [8.545, 5.992, 20.442], [7.765, 8.544, 20.139], [10.03, 9.649, 19.542], [0.041, 6.07, 17.981], [7.852, 5.828, 17.314], [7.714, 0.235, 18.647], [9.135, 7.991, 16.902], [1.361, 0.425, 15.96], [6.972, 6.567, 15.385], [6.938, 2.655, 21.175], [7.531, 0.414, 11.89], [3.833, 2.546, 14.838], [9.716, 9.438, 16.637], [7.141, 5.973, 13.88], [6.986, 1.966, 15.712], [0.852, 5.652, 19.235], [0.618, 4.234, 21.195], [6.302, 9.716, 16.487], [0.166, 2.723, 19.149], [6.81, 6.23, 18.525], [1.014, 9.505, 16.54], [9.309, 1.66, 17.316], [1.837, 4.972, 15.861], [3.096, 7.685, 13.368], [5.26, 1.052, 18.586], [9.345, 8.073, 19.888], [9.844, 3.32, 16.938], [8.607, 0.001, 13.297], [8.401, 7.819, 12.321], [4.222, 7.848, 19.963], [9.141, 1.123, 14.375], [0.12, 7.811, 21.077], [5.074, 3.713, 14.682]]}, "structure_after_r2SCAN": {"cell_angstrom": [10.5, 10.5, 30.0], "elements": "O O O Si O Si Si Si O O O O O O Si O Si Si O O O O O O Si O Si O O Si Si Si O Si O O O Si Si O O O O O O O O Si O O O Si O Si O O O O O O Si O Si O Si O Si O Si O Si O O O O O O O Hf O O O O O O Hf Hf Hf O Hf O Hf O O Hf O O O O O O O O O O Hf O O Hf O O O O Hf O Hf Hf O O O O Hf O Hf O O Hf O O O Hf Hf O O Hf Hf Hf Hf O Hf Hf O O Hf O O O Be Be O Be O Be Be O V O O O O O O O O V O V O O V V V O Be O O O", "tags": "101000111111111001111000110001010101111100111011101011100000001001110000112112112122122211111222121211211222112211112222212112211111212222212221111111111111111111111111111111111", "positions_angstrom": [[5.196, 8.048, 11.658], [4.009, 0.845, 5.857], [1.929, 1.553, 11.511], [4.506, 9.771, 5.972], [3.148, 3.468, 6.324], [2.521, 4.906, 6.921], [3.722, 4.691, 9.796], [9.417, 2.934, 9.26], [7.816, 9.512, 14.414], [10.034, 9.731, 12.53], [0.244, 3.433, 12.107], [0.507, 7.352, 12.84], [2.5, 3.981, 10.6], [3.03, 2.092, 18.631], [5.141, 8.841, 15.615], [4.399, 2.02, 8.217], [7.486, 9.611, 6.163], [5.214, 2.183, 9.595], [3.912, 1.458, 13.299], [4.423, 1.416, 10.758], [8.534, 9.694, 9.77], [7.993, 0.663, 6.022], [10.472, 0.589, 6.406], [8.596, 8.468, 5.749], [7.278, 0.146, 10.286], [6.734, 6.139, 11.052], [9.773, 7.464, 6.305], [3.448, 8.718, 5.261], [9.188, 4.302, 8.434], [3.377, 0.951, 11.855], [3.411, 1.947, 6.919], [7.757, 6.283, 12.309], [0.634, 7.739, 5.415], [1.307, 2.944, 10.974], [2.069, 1.305, 7.578], [5.07, 9.196, 14.019], [1.884, 5.698, 14.167], [9.959, 8.193, 11.982], [1.71, 7.288, 13.88], [8.629, 3.023, 10.638], [2.666, 6.396, 6.213], [0.243, 10.16, 8.802], [10.367, 8.033, 10.429], [5.076, 3.779, 9.864], [4.008, 1.511, 16.088], [9.349, 5.873, 6.232], [5.96, 9.757, 9.923], [4.214, 8.712, 12.735], [3.344, 9.855, 11.986], [8.902, 1.745, 8.3], [6.716, 1.56, 9.608], [9.834, 4.478, 6.946], [4.1, 6.049, 10.559], [9.137, 3.728, 12.007], [0.483, 2.701, 9.599], [1.863, 9.152, 7.101], [10.144, 7.732, 7.882], [6.03, 9.548, 5.39], [9.42, 3.087, 6.14], [0.948, 4.583, 7.094], [9.185, 1.55, 6.7], [3.348, 5.159, 8.278], [5.44, 6.936, 10.506], [7.209, 9.273, 7.726], [2.166, 7.961, 5.986], [8.089, 3.207, 13.09], [9.85, 8.87, 9.15], [9.014, 5.331, 11.942], [1.078, 0.036, 7.462], [4.611, 9.432, 7.57], [5.838, 8.989, 8.524], [5.655, 7.423, 8.913], [3.324, 5.32, 16.487], [9.235, 3.768, 15.391], [1.762, 4.309, 24.513], [1.083, 3.386, 16.598], [4.329, 6.266, 19.215], [4.201, 0.8, 24.563], [7.923, 0.308, 16.14], [5.277, 3.881, 17.952], [1.797, 2.562, 22.556], [8.279, 7.025, 16.138], [1.761, 0.809, 24.509], [7.013, 7.804, 24.514], [3.709, 9.196, 16.304], [5.638, 4.303, 23.04], [0.39, 4.306, 23.037], [8.306, 6.052, 24.137], [3.275, 3.93, 20.42], [4.799, 2.778, 19.392], [4.648, 9.171, 18.952], [2.391, 5.785, 20.392], [2.802, 7.839, 20.392], [4.203, 4.302, 24.564], [5.638, 0.801, 23.04], [9.451, 0.805, 24.565], [8.409, 2.695, 20.114], [1.799, 9.554, 22.555], [5.569, 7.254, 15.814], [9.454, 4.304, 24.563], [1.355, 8.161, 15.22], [2.457, 3.328, 14.677], [9.77, 2.557, 22.747], [0.747, 5.86, 16.407], [2.871, 0.546, 20.538], [8.305, 9.552, 24.139], [9.775, 9.557, 22.75], [4.522, 2.552, 22.75], [6.289, 10.075, 19.635], [6.859, 5.099, 16.18], [7.048, 6.054, 22.554], [9.773, 6.054, 22.744], [9.284, 4.783, 17.776], [9.452, 1.15, 19.221], [5.601, 7.769, 20.877], [9.704, 4.362, 19.773], [8.304, 2.554, 24.14], [4.523, 9.551, 22.747], [7.049, 9.548, 22.556], [7.013, 4.306, 24.51], [1.763, 7.803, 24.507], [3.755, 0.217, 17.663], [1.799, 6.051, 22.551], [5.154, 5.732, 17.341], [9.831, 7.377, 18.094], [4.523, 6.052, 22.747], [0.387, 0.808, 23.04], [1.839, 9.787, 18.098], [0.355, 0.885, 20.842], [6.111, 4.087, 20.755], [1.674, 9.549, 20.312], [1.869, 2.359, 20.309], [9.455, 7.802, 24.56], [6.083, 1.243, 20.817], [0.39, 7.803, 23.035], [5.641, 7.801, 23.04], [3.054, 6.051, 24.136], [3.053, 2.553, 24.138], [4.203, 7.801, 24.564], [6.642, 6.105, 20.328], [3.054, 9.55, 24.138], [7.047, 2.552, 22.557], [7.01, 0.803, 24.51], [7.127, 3.662, 14.734], [8.667, 5.957, 20.28], [7.871, 8.49, 19.954], [10.114, 9.617, 19.36], [0.144, 6.02, 17.802], [7.925, 5.83, 17.164], [7.828, 0.179, 18.47], [9.256, 7.96, 16.716], [1.392, 0.352, 15.65], [7.026, 6.553, 15.254], [7.067, 2.626, 21.006], [7.543, 0.396, 11.872], [3.886, 2.463, 14.697], [9.803, 9.42, 16.488], [7.157, 5.925, 13.775], [7.039, 1.961, 15.699], [0.974, 5.62, 19.042], [0.74, 4.238, 21.019], [6.21, 9.768, 16.424], [0.275, 2.701, 18.982], [6.902, 6.233, 18.37], [1.11, 9.488, 16.374], [9.382, 1.649, 17.177], [1.926, 4.878, 15.688], [3.128, 7.663, 13.274], [5.384, 1.039, 18.484], [9.467, 8.05, 19.701], [9.942, 3.291, 16.776], [8.602, -0.055, 13.273], [8.42, 7.77, 12.262], [4.32, 7.835, 19.81], [9.145, 1.061, 14.351], [0.239, 7.797, 20.897], [5.13, 3.615, 14.481]]}, "run_times": ["melt and quench of 2 cells with the learned potential PET-MAD, 64 runs (177 atoms): 2,160 to 5,797 s each on 4 vCPUs (AMD EPYC, Intel Xeon).", "r²SCAN relaxation, 128 runs (177 atoms): 133 to 955 s each on 16 vCPUs (AMD EPYC, Intel Xeon).", "HSE06 single point, 4 runs (177 atoms): 702 to 1,275 s each on 16 vCPUs (AMD EPYC, Intel Xeon)."]}